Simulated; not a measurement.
{"material": "amorphous Zr₅₇Ta₂₇Al₁₆ oxide", "nominal_atomic_percent": {"Al": 5.24, "O": 67.27, "Ta": 8.84, "Zr": 18.66}, "how_its_cells_were_made": "The learned potential PET-MAD-S 1.6 cooled 6 melts of about 100 atoms (starting temperature 4000 to 4300 K) at 89 to 96 K/ps, with its pressure corrected to DFT's, to 45% of their starting temperature, and then to 300 K in a few ps. VASP, in r²SCAN+rVV10 without spin, then relaxed each glass's atoms and volume at 0 K. Springs kept the hot anions from pairing. So fast a quench leaves more disorder than a real glass has, and the composition may really crystallise or unmix.", "cell": "Number 5 of 6. One cell's values scatter about the glass's.", "atoms_in_the_cell": {"Al": 5, "O": 66, "Ta": 9, "Zr": 18}, "structure": {"method": "A learned potential's quench, last relaxed in r²SCAN+rVV10 by our DFT code.", "cubic_cell_side_angstrom": 10.638, "positions_angstrom": {"Al": [[10.2, 0.86, 5.19], [9.13, 3.1, 7.28], [3.37, 4.67, 2.16], [3.75, 0.79, 7.5], [1.88, 7.4, 1.52]], "O": [[10.19, 4.96, 2.47], [3.53, 6.96, 9.22], [7.8, 0.56, 2.91], [3.08, 8.83, 0.98], [8.61, 0.06, 5.86], [9.77, 10.06, 8.16], [2.83, 10.0, 7.71], [2.64, 7.75, 3.1], [5.86, 8.65, 1.51], [2.44, 5.24, 3.63], [9.59, 9.13, 0.69], [2.8, 3.64, 10.16], [2.68, 5.85, 0.96], [4.41, 7.54, 6.6], [0.41, 1.27, 1.37], [5.15, 7.87, 4.01], [1.69, 7.23, 5.57], [0.57, 4.7, 10.42], [7.14, 2.88, 1.69], [5.95, 10.28, 4.1], [9.21, 7.58, 7.59], [0.29, 2.01, 4.0], [1.76, 3.4, 2.07], [5.01, 3.29, 6.96], [6.99, 0.05, 8.34], [6.06, 2.93, 9.75], [3.13, 4.8, 8.0], [4.38, 5.09, 5.56], [6.07, 6.3, 9.31], [7.97, 4.62, 10.2], [4.42, 3.22, 1.69], [1.01, 6.4, 8.27], [0.24, 7.46, 2.63], [9.48, 6.57, 10.05], [1.43, 4.48, 6.03], [1.69, 10.13, 2.91], [5.43, 0.82, 0.74], [8.28, 2.39, 8.66], [7.6, 3.0, 6.31], [9.97, 5.21, 4.84], [0.76, 10.32, 5.82], [9.38, 4.83, 7.56], [4.41, 1.45, 8.91], [4.01, 0.73, 2.92], [9.88, 7.71, 5.03], [7.74, 8.49, 9.27], [6.74, 5.65, 6.97], [4.89, 9.4, 9.47], [1.28, 7.47, 10.47], [8.09, 0.68, 0.26], [2.5, 1.93, 7.07], [9.82, 10.15, 3.76], [8.0, 8.17, 3.37], [5.17, 0.56, 6.56], [2.76, 2.77, 4.52], [5.8, 2.88, 4.24], [10.28, 1.93, 6.66], [1.13, 9.81, 9.46], [2.66, 1.38, 0.59], [4.81, 5.68, 2.66], [7.05, 8.82, 6.0], [7.42, 5.74, 4.1], [9.64, 3.11, 0.56], [3.26, 9.36, 4.81], [8.24, 6.3, 1.74], [0.69, 1.95, 9.19]], "Ta": [[3.08, 3.56, 6.22], [8.12, 9.43, 7.53], [9.45, 5.14, 0.65], [9.35, 6.55, 3.51], [7.83, 9.79, 4.31], [4.28, 2.24, 0.03], [2.17, 5.61, 9.59], [7.8, 2.59, 10.62], [1.06, 2.73, 0.17]], "Zr": [[9.53, 0.12, 1.74], [4.01, 9.33, 2.73], [0.91, 0.45, 7.79], [10.23, 8.43, 9.61], [0.84, 4.02, 3.98], [10.63, 6.28, 6.55], [2.12, 1.42, 2.81], [6.45, 4.39, 5.33], [6.35, 2.03, 7.8], [6.45, 9.73, 10.49], [2.97, 8.87, 9.6], [1.03, 8.82, 4.35], [7.91, 6.13, 8.64], [4.96, 9.32, 5.79], [6.34, 6.86, 2.59], [3.47, 6.73, 4.68], [5.92, 1.63, 2.82], [4.84, 5.97, 7.79]]}}, "density": {"method": "The volume that VASP's r²SCAN+rVV10 gave after the learned potential's quench.", "known_error": "It was 4% from the measured density (root mean square) in 45 oxide glasses and dense films.", "g_per_cm3": 6.15}, "thermal_conductivity": {"method": "Calculated by the harmonic theory of Allen and Feldman, in r²SCAN+rVV10 without spin, by our plane-wave PAW DFT code. That relaxed the cell's atoms again at its volume, to 0.003 eV/Å, and found its force constants by perturbation theory, at 500 eV and Γ. They were interpolated to 4×4×4 wavevectors, with the long-ranged forces of the Born charges. A mode's diffusivity sums its couplings to the others by the heat flux, and we gave that sum's delta function a Gaussian's standard deviation of 1.2 meV, which is four spacings of the lower half of the modes. The modes have Bose–Einstein statistics, and the structure is frozen at every temperature. Anharmonicity, the long free paths of sound waves, any electrons' heat and a film's interfaces are left out.", "known_error": "It usually reads low, and it failed its check on films. For about 55 bulk oxide glasses at room temperature, it gave a median 0.8 of the measured value, and 0.65 to 1.1 for eight in ten. About a quarter of those were measured as diffusivities, which we multiplied by our own heat capacities. For 19 oxide and nitride films the median was 0.8 too, but that range was 0.5 to 1.6, and it predicted the changes between one laboratory's films no better than assuming none. In–Zn and In–Ga–Zn oxides read 0.45 to 0.75, and no oxide of Hf or Zr could be checked. Other temperatures are nearly unchecked, and the cold values can be much lower still, as Si₃N₄'s was at 100 K.", "at_300_k_w_per_m_k": 0.955, "along_x_y_and_z_at_300_k_w_per_m_k": [1.04, 0.902, 0.927], "by_temperature_w_per_m_k": {"100 K": 0.441, "150 K": 0.636, "200 K": 0.778, "250 K": 0.881, "300 K": 0.955, "400 K": 1.05, "500 K": 1.1, "600 K": 1.13}}, "dielectric_response": {"method": "Perturbation theory in r²SCAN+rVV10 by our DFT code, on a shifted 2×2×2 mesh, with the ions' part from the harmonic modes at Γ. One soft mode can dominate that part in a cell.", "known_error": "These weren't themselves checked against measurements. In 356 oxide cells both constants were a median 2% above those of a method in VASP, whose static constant erred by about 25% against measured oxides. That one was 1.6 to 1.8 times too high for five of nine films with much La or Zr, and only 0.4 to 0.6 of the four highest measured constants, those of Nb₂O₅, SrTa₂O₆, LaLuO₃ and a bismuth borate.", "electronic_dielectric_constant": 4.47, "static_dielectric_constant": 19.7, "mean_born_charges_e": {"Al": 3.08, "O": -2.47, "Ta": 6.03, "Zr": 5.2}}, "run_times": ["r²SCAN+rVV10 relaxation, perturbation theory with a field and Allen–Feldman sums in our DFT code (98 atoms): 523 s on 16 vCPUs (AMD EPYC)."]}